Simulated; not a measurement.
{"formula": "CsCuScCl5", "space_group": "C2/c", "property": "relaxed structure and formation energy", "method": {"name": "r²SCAN+rVV10", "program": "dft"}, "notes": ["A learned potential took the relaxation's first steps, and DFT finished it. No distortion of lower symmetry was looked for, except any that an order of spins or orbitals brings, so the crystal may be unstable against one.", "The hull is built from a list of measured and predicted phases of these elements, in the same method. Most of those were relaxed by a learned potential and then loosely by DFT, which in a few left the potential's cell as it was.", "In our tests the cohesive energies of 22 transition metals missed by 0.4 eV per atom on average, and a compound carries its elements' errors in proportion.", "A label such as Cl1 counts that element's sites, in the structure's order.", "The formation energy is relative to bcc Cs, fcc Cu, hcp Sc (ferromagnetic in r²SCAN+rVV10, unlike the real metal; the moments lower that metal by about 40 meV per Sc atom) and Cl₂ molecules.", "Our list of phases has no other structure of this formula, so none was compared.", "r²SCAN binds monovalent Cu in halides too weakly against divalent Cu and the metal, by 0.3 to 0.5 eV for each Cu atom in our tests against measurement. So it makes the real CuCl, CuBr and CuI unstable, and halides with less Cu too stable.", "r²SCAN+rVV10 puts Cu's and Ag's filled d levels too high, so such a compound's gap is typically 1 to 2 eV too narrow, and can close."], "values": {"formation_energy_eV_per_atom": -1.994, "energy_above_hull_meV_per_atom": 69, "cohesive_energy_eV_per_atom": 3.95, "band_gap_eV": 1.68, "gap_is_direct": true, "least_direct_gap_eV": 1.68, "density_g_per_cm3": 3.18, "volume_Å3_per_atom": 27.34, "magnetic_order": "none", "dimensions_of_bonding": 3, "is_polar": false, "nearest_neighbours_Å": {"Cu–Cl": 2.31, "Sc–Cl": 2.47, "Cs–Cl": 3.3}, "neighbours": {"Cs": "9 Cl (7 at 3.30 to 3.55 and 2 at 4.08 Å) and 1 Cu at 3.89 Å [2 more Cl at 4.67 Å]", "Cu": "4 Cl (2 at 2.31 and 2 at 2.36 Å) [CuCl₄ tetrahedron, angles 101 to 117°]", "Sc": "6 Cl (2 at 2.47, 2 at 2.49 and 2 at 2.53 Å) [ScCl₆ octahedron, angles 86 to 94°]", "Cl1": "2 Sc at 2.47 Å (146° apart) and 1 Cs at 3.32 Å", "Cl2": "1 Cu at 2.31 Å, 1 Sc at 2.49 Å (Cu–Cl–Sc 127°) and 2 Cs at 3.30 and 3.55 Å", "Cl3": "1 Cu at 2.36 Å, 1 Sc at 2.53 Å (Cu–Cl–Sc 144°) and 2 Cs at 3.32 and 4.08 Å"}, "lowest_mixture_of_other_formulas": [{"formula": "Cs3Sc2Cl9", "space_group": "R-3c", "share_of_atoms": 0.583, "formation_energy_eV_per_atom": -2.547, "structure_is_from": "the Materials Project"}, {"formula": "Cu3Cl4", "space_group": "I-42m", "share_of_atoms": 0.219, "formation_energy_eV_per_atom": -0.725, "structure_is_from": "OQMD"}, {"formula": "ScCl3", "space_group": "R-3", "share_of_atoms": 0.167, "formation_energy_eV_per_atom": -2.51, "structure_is_from": "the Materials Project"}, {"formula": "Cu", "share_of_atoms": 0.031}], "energy_above_that_mixture_meV_per_atom": 69}, "structure": {"cell": {"a": 8.573, "b": 11.494, "c": 9.466, "beta": 110.27}, "sites": [["Cs", "4e", 0, 0.3504, 0.25], ["Cu", "4e", 0, 0.6886, 0.25], ["Sc", "4a", 0, 0, 0], ["Cl", "4e", 0, 0.062, 0.25], ["Cl", "8f", 0.0968, 0.1982, 0.5966], ["Cl", "8f", 0.2088, 0.4194, 0.9322]], "relaxed_in": "r²SCAN+rVV10", "before_relaxation": {"source": "a calculated one from the Alexandria database", "space_group": "C2/c", "cell": {"a": 8.936, "b": 11.861, "c": 9.678, "beta": 113.22}, "sites": [["Cs", "4e", 0, 0.3415, 0.25], ["Cu", "4e", 0, 0.6918, 0.25], ["Sc", "4a", 0, 0, 0], ["Cl", "4e", 0, 0.0579, 0.25], ["Cl", "8f", 0.0892, 0.1954, 0.5993], ["Cl", "8f", 0.2113, 0.4265, 0.9154]]}}, "notes_on_the_results": {"notes": ["Through its 4 Cl, Cu shares corners with 4 Sc. Through its 6 Cl, Sc shares corners with 4 Cu and 2 Sc (Sc–Cl–Sc 146°). That count leaves out Cs.", "No moments survive from a start with parallel spins.", "The band gap is direct, at Γ."], "on_the_method": {"known_error": "On compounds with a large volume per atom in our tests, it missed measured formation enthalpies by 0.06 eV per atom and volumes by 1.7% on average. Its competing phases and elements may have used any of our builds. Put on one zero, their energies agreed within 0.13 meV per atom in nine of ten, but about one magnetic run in fifty ended in another state."}}, "run_times": {"relaxation_and_ground_state": ["The learned potential PET-MAD, first guess at the structure, which DFT may not use (16 atoms): 13 s on 4 vCPUs (AMD EPYC).", "r²SCAN+rVV10 single point, 2 runs (16 atoms): 8 s (3×3×3 k-mesh, spin-polarised) and 9 s (96 k-points) on 16 vCPUs (Intel Xeon).", "r²SCAN+rVV10 relaxation (16 atoms, 3×3×3 k-mesh, 6 steps): 11 s on 16 vCPUs (Intel Xeon).", "r²SCAN+rVV10 single point with band energies (16 atoms, 24 k-points, bands at 55 k-points): 7 s on 16 vCPUs (AMD EPYC).", "r²SCAN+rVV10 single point with band energies (16 atoms, 24 k-points, bands at 5 k-points): 17 s on 4 vCPUs (Intel Xeon).", "Together these used 11 vCPU-minutes."]}}